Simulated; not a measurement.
{"formula": "YP2", "space_group": "P2_1/c", "property": "relaxed structure and formation energy", "method": {"name": "r²SCAN", "program": "dft", "known_error": "On compounds other than oxides and halides in our tests, it missed measured formation enthalpies by 0.06 eV per atom and volumes by 1.6% on average. Its competing phases and elements may have used any of our builds. Put on one zero, their energies agreed within 0.13 meV per atom in nine of ten, but about one magnetic run in fifty ended in another state."}, "notes": ["A learned potential took the relaxation's first steps, and DFT finished it. No distortion of lower symmetry was looked for, except any that an order of spins or orbitals brings, so the crystal may be unstable against one.", "The hull is built from a list of measured and predicted phases of these elements, in the same method. Most of those were relaxed by a learned potential and then loosely by DFT, which in a few left the potential's cell as it was.", "In our tests the cohesive energies of 22 transition metals missed by 0.4 eV per atom on average, and a compound carries its elements' errors in proportion.", "A label such as P1 counts that element's sites, in the structure's order.", "The formation energy is relative to hcp Y (ferromagnetic in r²SCAN, unlike the real metal; the moments lower that metal by about 40 meV per Y atom) and black P (measured enthalpies usually start from red P or else from white P, which lies higher)."], "caution": "Some of these results are doubtful; see the notes after them.", "values": {"formation_energy_eV_per_atom": -1.209, "energy_above_hull_meV_per_atom": 55, "cohesive_energy_eV_per_atom": 4.84, "band_gap_eV": 0.0, "states_at_fermi_level_per_eV_per_atom": 0.03, "unenhanced_sommerfeld_coefficient_mJ_per_K2_per_mol_of_atoms": 0.06, "density_g_per_cm3": 4.21, "volume_Å3_per_atom": 19.83, "magnetic_order": "none", "dimensions_of_bonding": 3, "is_polar": false, "nearest_neighbours_Å": {"P–P": 2.22, "Y–P": 2.82}, "neighbours": {"Y": "9 P at 2.82 to 3.04 Å [1 more P at 3.83 Å]", "P1": "2 P at 2.22 and 2.25 Å (108° apart) and 4 Y at 2.91 to 3.04 Å", "P2": "1 P at 2.22 Å and 5 Y at 2.82 to 3.03 Å"}, "shortest_distances_of_other_pairs_Å": {"Y–Y": 3.8}, "lowest_mixture_of_other_formulas": [{"formula": "YP5", "space_group": "P2_1/m", "share_of_atoms": 0.5, "formation_energy_eV_per_atom": -0.655, "structure_is_from": "the Materials Project"}, {"formula": "YP", "space_group": "Fm-3m", "share_of_atoms": 0.5, "formation_energy_eV_per_atom": -1.872, "structure_is_from": "the Materials Project"}], "energy_above_that_mixture_meV_per_atom": 55}, "structure": {"cell": {"a": 3.89, "b": 6.443, "c": 9.852, "beta": 105.53}, "sites": [["Y", "4e", 0.0804, 0.1911, 0.3559], ["P", "4e", 0.2943, 0.6215, 0.4541], ["P", "4e", 0.4651, 0.1513, 0.6624]], "relaxed_in": "r²SCAN", "before_relaxation": {"source": "a guess, made by putting other elements into another crystal's structure, and relaxing or resizing it with learned potentials", "space_group": "P2_1/c", "cell": {"a": 3.894, "b": 6.46, "c": 9.922, "beta": 105.67}, "sites": [["Y", "4e", 0.0796, 0.1904, 0.3554], ["P", "4e", 0.2931, 0.6227, 0.4539], ["P", "4e", 0.4629, 0.1506, 0.6603]]}}, "notes_on_the_results": {"notes": ["The states at the Fermi level are averaged over about 0.1 eV. Its bands overlap so little that this average may be what gives it most of them, so they and the Sommerfeld coefficient are only rough.", "Through its 9 P, Y shares faces with 4 Y, edges with 8 Y, and corners with 4 Y.", "Learned potentials relaxed some other structures of this formula and put them higher, and DFT didn't calculate them, so one may still be lower. The nearest is in space group Cc, and is estimated to lie about 35 meV per atom higher.", "The relaxed crystal is itself among the listed phases, one built by analogy with a form of CeP₂.", "No lower state came from starting with parallel spins.", "It has no gap, as the valence and conduction bands overlap, by at least 0.10 eV.", "Its bands, in r²SCAN, touch or overlap only slightly, and that functional can close a real gap."]}, "run_times": {"relaxation_and_ground_state": ["The learned potential PET-MAD, first guess at the structure, which DFT may not use (12 atoms): 10 s on 4 vCPUs (AMD EPYC).", "r²SCAN single point, 2 runs (12 atoms): 9 s (144 k-points, light settings) and 11 s (40 k-points, spin-polarised) on 4 vCPUs (AMD EPYC).", "r²SCAN single point, 3 runs (12 atoms): from 7 s (144 k-points, spin-polarised, light settings) to 12 s (396 k-points) on 16 vCPUs (AMD EPYC), summing to 28 s.", "r²SCAN relaxation (12 atoms, 160 k-points, 6 steps): 11 s on 16 vCPUs (AMD EPYC).", "r²SCAN single point with band energies, 2 runs (12 atoms, 192 k-points): 7 s (bands at 20 k-points) and 11 s (bands at 298 k-points) on 16 vCPUs (AMD EPYC).", "Together these used 17 vCPU-minutes."]}}